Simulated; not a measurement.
{"step": "Mo(CO)4* → Mo(CO)3* + CO*", "face": "Mo(111)", "about": "Part of a network of reactions for the thermal atomic layer deposition of Mo on itself. The slab was cut from the crystal at rev-vdW-DF2's lattice (a = 3.149 Å), and is 9.7 Å thick, with its lowest 50% of atoms held. In rev-vdW-DF2 its surface energy is 8% above that of the lowest face that was tried, (110). In rev-vdW-DF2's tests of this slab with Cl, CO and an adatom, a finer k-mesh than the energies' moved an energy of adsorption by up to 0.03 eV (1.5%), a wider cell (where the site was the same) by 0.010 eV (0.6%), and more held layers by 0.06 eV (3.7%), where the percentages are of those energies' mean size.", "method": "Plane-wave PAW DFT in our DFT code. rev-vdW-DF2 made the structures and vibrations, from starts that learned potentials proposed, and r²SCAN+rVV10, optB88-vdW and RPBE are single points on those structures. optB88-vdW is close kin to rev-vdW-DF2, so their agreement shows little, and RPBE has no dispersion, so it binds large fragments too weakly. A star marks what is adsorbed. Each fragment is alone in its cell on a clean face, where a film that grows is crowded and rough. Energies are electronic, with no zero-point energy unless they say so. The slab is Mo84, with its lowest 42 atoms held, in a cell of 1.20 nm² by 27.5 Å, with a dipole correction. Its k-mesh is 2×2 shifted for structures and 3×3 shifted for energies, which are extrapolated from a Gaussian smearing of 0.2 eV. Each energy had a search for lower electronic states. rev-vdW-DF2's also tested for a magnet, and the other methods have spin only where it found one. Wavenumbers are with the slab held still, so by the reduced mass the stretch of a bond to one of its atoms is too low, by up to about half where that atom is much the lighter. Reactants and products are each at their lowest found, and apart, from runs that aren't among those timed here. Atoms count as bonded within 1.22 times the sum of their covalent radii plus 0.1 Å, and hollows of different stacking aren't told apart.", "search": "The learned potential PET-MAD began 18 scans and 40 guesses with the bonds half made, and refined the lowest, which it also tried at 24 other places. Another learned potential climbed from 32 copies of the lowest tops. DFT tried 3 of the lowest paths, and a lower one may exist. Moves between sites and conformers are taken to be faster than the step. One calculator jumped between all these structures, which is the likely cause of any warning on its trajectory's energy.", "known_errors": ["Against 15 barriers of small molecules on Ru, Rh, Ir and NiAl, derived from measurements (three are those of functionals that match molecular beams, one of them RPBE), the mean absolute error was 0.41 eV (46% of the mean size) in rev-vdW-DF2, 0.50 (55%) in r²SCAN+rVV10, 0.35 (39%) in optB88-vdW and 0.16 (18%) in RPBE. On average rev-vdW-DF2 put the 7 from the gas 0.56 eV (77%) too low, the 5 splittings on the surface 0.29 eV (31%) too low and the 3 recombinations 0.28 eV (22%) too high. In rev-vdW-DF2, 29 differences between them of over 0.2 eV (0.87 on average) were 58% off, and 86% had the right sign. So rev-vdW-DF2 missed our pass mark (0.2 eV and 25%, with differences under 50% off and 85% right in sign). RPBE met it. Trends between faces are barely tested. No measured case had a halogen, a precursor or a large ligand, or was on Mo or a silicide.", "In all 26 whole reactions that were checked against tabulated enthalpies (of metal halides, carbonyls and RuO₄), all four methods put the way from the gaseous precursor to the film too far uphill, by a mean 1.6 to 1.9 eV a molecule (47% to 57% of the mean size). Their spread doesn't show this error, and how it's shared among the steps is unknown.", "A random 162 steps were searched again on PET-MAD alone, about three times as hard and from another seed. In rev-vdW-DF2 its top was over 0.1 eV lower (about 14% of a typical barrier) in 24, and that much higher in 11. Only 10 of the lower ones were converged saddles that lead to the products, and those were at most 0.5 eV lower.", "As a test of the program alone, VASP made r²SCAN+rVV10 single points on the same structures for 1099 steps of smaller fragments without spin. Its barriers differed from our DFT code's by a mean 0.004 eV (0.6% of their mean size), and by at most 0.03."], "outcome": "The top is a saddle that was converged on DFT's forces, with a negative curvature along its mode. DFT relaxations from its two sides gave the structures before and after it. Those could stop at 0.05 eV/Å, so either may be a shelf and no true minimum.", "top_above_the_reactants_eV": {"rev-vdW-DF2": 0.06, "r²SCAN+rVV10": 0.07, "optB88-vdW": 0.05, "RPBE": 0.01, "range": "0.06 eV, of values near zero (0.02 eV without RPBE)"}, "reaction_energy_eV": {"rev-vdW-DF2": -0.21, "r²SCAN+rVV10": -0.11, "optB88-vdW": -0.22, "RPBE": -0.68, "range": "0.57 eV, 187% of their mean size (0.11 eV without RPBE)", "signs": "agree"}, "rates": {"about": "By transition-state theory, at kT/h over the highest in free energy of the top and the two sides, with no tunnelling, diffusion or count of equivalent paths. Where two fragments meet, a constant is per site, and is to be multiplied by both coverages. The adsorbate's atoms vibrate harmonically on a rigid slab, with imaginary modes and those under 50 cm⁻¹ raised to that, which understates the entropy of what is loosely bound.", "°C": [200, 300, 400], "forward": {"rev-vdW-DF2_zero_point_change_to_the_top_eV": -0.01, "rev-vdW-DF2_prefactor_over_the_top_at_300_°C_per_s": "6.9e+12", "log10_rate_constant_per_s": {"rev-vdW-DF2": [12.3, 12.4, 12.5], "r²SCAN+rVV10": [12.3, 12.4, 12.5], "optB88-vdW": [12.4, 12.5, 12.6], "RPBE": [12.9, 12.9, 12.9], "range": [0.6, 0.5, 0.4], "range_without_RPBE": [0.1, 0.1, 0.1]}}, "backward": {"rev-vdW-DF2_zero_point_change_to_the_top_eV": -0.02, "rev-vdW-DF2_prefactor_over_the_top_at_300_°C_per_s": "4.1e+11", "log10_rate_constant_per_s": {"rev-vdW-DF2": [9.0, 9.4, 9.7], "r²SCAN+rVV10": [10.0, 10.2, 10.4], "optB88-vdW": [9.0, 9.4, 9.7], "RPBE": [4.6, 5.8, 6.6], "range": [5.4, 4.4, 3.8], "range_without_RPBE": [1.0, 0.8, 0.7]}}}, "in_rev-vdW-DF2": {"apart": {"Mo(CO)4*": "Mo to 7 Mo; C to 2 Mo (×2); O to 2 Mo (×2); C to 1 Mo (×2)", "Mo(CO)3*": "Mo to 7 Mo; C to 1 Mo (×3)", "CO*": "C to 4 Mo; O to 1 Mo"}, "along_the_path": {"before": {"eV_against_the_top_on_the_structures_mesh": -0.07, "parting_Mo1–C4_Å": 2.27, "bonded": "Mo to 7 Mo; C to 1 Mo (×2); C to 2 Mo (×2); O to 2 Mo (×2)"}, "top": {"eV_against_the_top_on_the_structures_mesh": 0.0, "parting_Mo1–C4_Å": 2.78, "bonded": "Mo to 7 Mo; C to 1 Mo (×2); C to 2 Mo (×2); O to 2 Mo (×2)"}, "after": {"eV_against_the_top_on_the_structures_mesh": -0.35, "parting_Mo1–C4_Å": 3.67, "bonded": "Mo to 7 Mo; C to 1 Mo (×2); C to 4 Mo; O to 1 Mo; C to 2 Mo; O to 2 Mo"}}, "at_the_top": {"bonds_to_the_slab_Å": {"Mo1–Mo(s)": [2.74, 2.77, 2.85, 2.96, 3.07, 3.17, 3.3], "C2–Mo(s)": [2.35], "C4–Mo(s)": [1.97, 2.22], "O5–Mo(s)": [2.21, 2.48], "C6–Mo(s)": [2.4], "C8–Mo(s)": [2.1, 2.15], "O9–Mo(s)": [2.18, 2.26]}, "own_bonds_Å": {"Mo1–C2": 2.02, "C2–O3": 1.19, "C4–O5": 1.26, "Mo1–C6": 1.99, "C6–O7": 1.18, "Mo1–C8": 2.16, "C8–O9": 1.32}, "bader_charge_e": -2.38, "bader_charges_e": {"Mo1": 0.89, "C2": 0.52, "O3": -1.1, "C4": 0.16, "O5": -1.15, "C6": 0.59, "O7": -1.1, "C8": -0.08, "O9": -1.12}, "work_function_eV": {"clean": 4.27, "with_it": 5.01}, "d_band_centre_of_the_bonded_atoms_when_clean_eV": -0.15, "largest_move_of_a_slab_atom_Å": 0.38, "wavenumbers_cm-1": "78i 41 52 65 73 114 142 161 213 223 295 299 342 368 374 399 412 418 434 460 495 500 523 1095 1363 1762 1808", "structure_Å": "Mo1 0.00 0.00 1.20; C2 -0.57 1.65 2.20; O3 -0.87 2.59 2.86; C4 2.42 1.36 1.23; O5 2.48 2.58 1.56; C6 -1.26 -1.12 2.25; O7 -1.95 -1.81 2.92; C8 1.31 -1.72 1.29; O9 1.19 -3.02 1.42; Mo(s) -0.11 0.13 -1.54; Mo(s) -2.64 0.61 -0.68; Mo(s) 0.71 -2.32 -0.68; Mo(s) 1.52 2.07 -0.67; Mo(s) -1.03 2.54 0.06; Mo(s) 2.60 -0.37 0.32; Mo(s) -1.90 -1.79 0.04; Mo(s) 3.28 3.99 0.07; Mo(s) 1.57 -4.71 0.09"}}, "run_times": ["a search for a fragment's poses with the learned potential PET-MAD (93 atoms): 1,129 s on 16 vCPUs (AMD EPYC).", "a search for a step's saddles with the learned potential PET-MAD (93 atoms): 1,862 s on 16 vCPUs (AMD EPYC).", "rev-vdW-DF2 search for a saddle and its ends in our DFT code, with the learned potential PET-MAD choosing the steps, 2 runs (93 atoms): 808 to 1,339 s each on 16 vCPUs (AMD EPYC).", "rev-vdW-DF2 relaxation of a slab in our DFT code (84 atoms): 71 s on 16 vCPUs (Intel Xeon).", "rev-vdW-DF2 single point on a slab in our DFT code, with a search for lower electronic states, 3 runs (84 to 93 atoms): 73 to 2,169 s each on 16 vCPUs (AMD EPYC, Intel Xeon).", "r²SCAN+rVV10 single point on a slab in our DFT code, with a search for lower electronic states, 2 runs (84 to 93 atoms): 220 to 229 s each on 16 vCPUs (AMD EPYC).", "optB88-vdW single point on a slab in our DFT code, with a search for lower electronic states, 2 runs (84 to 93 atoms): 70 to 103 s each on 16 vCPUs (AMD EPYC).", "RPBE single point on a slab in our DFT code, with a search for lower electronic states, 2 runs (84 to 93 atoms): 80 to 161 s each on 16 vCPUs (AMD EPYC, Intel Xeon).", "searches for saddles and their ends with a learned potential, and not DFT (93 atoms): 38 s on one shared H100.", "rev-vdW-DF2 force constants of an adsorbate by finite differences in our DFT code, 2 runs (93 atoms): 1,201 to 1,203 s each on 16 vCPUs (Intel Xeon)."]}